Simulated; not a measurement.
{"formula": "V2MoAl", "space_group": "P4/mmm", "property": "electric field gradients and quadrupole couplings", "method": {"name": "r²SCAN", "program": "dft", "known_error": "In our tests on 74 crystals, none a known magnet or with a U, 83 quadrupole couplings lay typically 10% from the measured ones, but small ones can be far off, and in four salts with nearly degenerate d orbitals Fe's Mössbauer splittings were mostly 1.6 to 3 times too large."}, "notes": ["The gradients are for atoms at rest. Vzz is the tensor's principal value of largest size. A coupling is the size of eQVzz/h, for the isotope's tabulated quadrupole moment Q (Stone, IAEA, INDC(NDS)-0833, 2021).", "The gradients are those of the magnetic state, whose order, uneven filling of the orbitals or slight distortion can give a site a gradient or an asymmetry that the structure's symmetry forbids. Where it makes a site's atoms differ, the largest is given. An NQR line leaves out the hyperfine field of that order, which would split it.", "The remaining notes are on the crystal's structure and ground state.", "r²SCAN can give a metal moments that are too large, or that the real one lacks, and can choose the wrong order."], "caution": "Some of these results are doubtful; see the notes after them.", "structure": {"cell": {"a": 3.147, "c": 5.873}, "sites": [["V", "2g", 0, 0, 0.2401], ["Mo", "1c", 0.5, 0.5, 0], ["Al", "1d", 0.5, 0.5, 0.5]], "relaxed_in": "r²SCAN", "starting_structure": "a calculated one from the Alexandria database"}, "values": {"sites": {"V": {"Vzz_1e21_V_per_m2": -2.95, "asymmetry": 0.0, "isotope": "51V", "quadrupole_coupling_size_MHz": 3.71, "highest_NQR_line_MHz": 0.795}, "Mo": {"Vzz_1e21_V_per_m2": 6.32, "asymmetry": 0.0, "isotope": "95Mo", "quadrupole_coupling_size_MHz": 3.36, "highest_NQR_line_MHz": 1.01}, "Al": {"Vzz_1e21_V_per_m2": -1.48, "asymmetry": 0.0, "Vzz_axis": "along c (towards a neighbouring Mo)", "isotope": "27Al", "quadrupole_coupling_size_MHz": 5.26, "highest_NQR_line_MHz": 1.58}}}, "ground_state": {"method": "r²SCAN", "program": "dft", "energy_above_hull_meV_per_atom": 72, "magnetic_order": "antiferromagnetic"}, "notes_on_the_results": {"notes": ["By Löwdin's projections, Al's p orbital along the axis of Vzz holds 0.94 electrons, and the two across it 0.84 each on average. These counts move charge from anions to cations, so they compare only between sites with like neighbours, and to about 0.03 electron. In our tests an imbalance of under 0.2 electron followed the gradient poorly.", "At V and Mo, a coarser mesh of k-points may change the gradient by up to a quarter, or by 0.04 × 10²¹ V/m² where it is small.", "The remaining notes are on the crystal's structure and ground state.", "Another structure of this formula, one from OQMD in space group Ama2, lies 27 meV per atom below the crystal."]}, "run_times": {"this_property": ["r²SCAN single point with electric field gradients, 2 runs (4 atoms, spin-polarised): 29 s (6,480 k-points) and 80 s (16,848 k-points) on 16 vCPUs (Intel Xeon).", "r²SCAN single point (4 atoms, 3,584 k-points, spin-polarised): 2.0 min on 4 vCPUs (Intel Xeon).", "Together these used 37 vCPU-minutes."]}}